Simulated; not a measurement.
{"formula": "PrMo6S8", "space_group": "R-3", "property": "plasma frequency and Fermi velocity", "method": {"name": "r²SCAN", "program": "Our DFT code and BoltzTraP2 26.3.1", "known_error": "In our tests on 28 metals, its plasma frequencies missed the measured ones by 13% in the median and were mostly too high, most of all in the magnets Fe and FeSn, at 1.7 and 2.6 times the measured."}, "notes": ["BoltzTraP2 interpolated the bands from 120 irreducible k-points. The sums over the Fermi surface are at 300 K, without spin–orbit coupling. The plasma frequency is Drude's, unscreened. All electrons are taken to have one mean free path λ, which isn't calculated. Correlations that make electrons heavier are left out.", "The remaining notes are on the crystal's structure and ground state.", "Pr is calculated as trivalent, with its 4f electrons held in the core, so their moment and levels are left out. Its PAW file is pslibrary's, regenerated with an added f projector that was set by agreement with VASP."], "values": {"plasma_frequency_eV": 1.41, "rms_fermi_velocity_1e5_m_per_s": 1.87, "resistivity_times_mean_free_path_1e-16_ohm_m2": 47.9, "lowest_plasma_frequency_eV": 1.08, "highest_plasma_frequency_eV": 1.91, "resistivity_times_mean_free_path_along_best_axis_1e-16_ohm_m2": 25.3, "resistivity_times_mean_free_path_along_worst_axis_1e-16_ohm_m2": 86.5}, "structure": {"cell": {"a": 9.179, "c": 11.523}, "sites": [["Pr", "3a", 0, 0, 0], ["Mo", "18f", 0.0156, 0.1739, 0.4042], ["S", "6c", 0, 0, 0.2439], ["S", "18f", 0.0025, 0.3761, 0.2507]], "relaxed_in": "r²SCAN", "starting_structure": "a calculated one from the Materials Project"}, "ground_state": {"method": "r²SCAN", "program": "our DFT code", "energy_above_hull_meV_per_atom": 0, "magnetic_order_without_4f_moments": "none"}, "notes_on_the_results": {"notes": ["The plasma frequency is 1.08 eV in the ab plane and 1.91 along c, with a root mean square of 1.41. On their own k-mesh, these sums have 0.41 states per eV and atom at the Fermi level.", "The resistivity times λ is 86.5 × 10⁻¹⁶ Ω m² in the ab plane and 25.3 along c, with a harmonic mean of 47.9.", "The remaining notes are on the crystal's structure and ground state.", "The ground state's Fermi level lies about 0.2 eV below a gap of about 1.0 eV, with 1 hole between them for every 15 atoms."]}, "run_times": {"this_property": ["Our DFT code, r²SCAN single point with band energies, 3 runs (15 atoms, 196 k-points): from 11 s (bands at 46 k-points) to 22 s (bands at 320 k-points) on 16 vCPUs (AMD EPYC), summing to 50 s.", "BoltzTraP2, band interpolation and Boltzmann transport, 2 runs (15 atoms, 4 bands): 2 s (120 irreducible k-points) and 3 s (46 irreducible k-points) on 4 vCPUs (AMD EPYC).", "Together these used 14 vCPU-minutes."]}}